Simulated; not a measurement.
{"formula": "C31H41ClCuN5O", "space_group": "P1", "property": "electric field gradients and quadrupole couplings", "method": {"name": "r²SCAN+rVV10", "program": "dft", "known_error": "In our tests on 74 crystals, 83 quadrupole couplings of various elements lay typically 10% from the measured ones, and within 25% four times in five, though small ones can be far off."}, "notes": ["The gradients are for atoms at rest. Vzz is the tensor's principal value of largest size. A coupling is the size of eQVzz/h, for the isotope's tabulated quadrupole moment Q (Stone, IAEA, INDC(NDS)-0833, 2021). A site's number counts its element's sites in the structure's order.", "Our tests had no ²H, and no ¹⁴N in a molecule. Where water or a CH₃, NH₃ or NH₄ group turns, a measured coupling is an average, and can be far smaller.", "The remaining notes are on the crystal's structure and ground state.", "r²SCAN binds monovalent Cu in halides too weakly against divalent Cu and the metal, by 0.3 to 0.5 eV for each Cu atom in our tests against measurement. So it makes the real CuCl, CuBr and CuI unstable, and halides with less Cu too stable.", "r²SCAN+rVV10 puts Cu's and Ag's filled d levels too high, so such a compound's gap is typically 0.6 to 1.1 eV too narrow, and can close."], "caution": "Some of these results are doubtful; see the notes after them.", "values": {"sites": {"N1": {"Vzz_1e21_V_per_m2": -6.89, "asymmetry": 0.18, "isotope": "14N", "quadrupole_coupling_size_MHz": 3.41, "highest_NQR_line_MHz": 2.71}, "N2": {"Vzz_1e21_V_per_m2": -10.7, "asymmetry": 0.02, "isotope": "14N", "quadrupole_coupling_size_MHz": 5.28, "highest_NQR_line_MHz": 3.99}, "N3": {"Vzz_1e21_V_per_m2": -6.57, "asymmetry": 0.13, "isotope": "14N", "quadrupole_coupling_size_MHz": 3.25, "highest_NQR_line_MHz": 2.54}, "N4": {"Vzz_1e21_V_per_m2": -7.99, "asymmetry": 0.04, "isotope": "14N", "quadrupole_coupling_size_MHz": 3.95, "highest_NQR_line_MHz": 3.0}, "N5": {"Vzz_1e21_V_per_m2": -7.88, "asymmetry": 0.3, "isotope": "14N", "quadrupole_coupling_size_MHz": 3.89, "highest_NQR_line_MHz": 3.21}, "H1": {"Vzz_1e21_V_per_m2": 2.74, "asymmetry": 0.02, "isotope": "2H", "quadrupole_coupling_size_MHz": 0.19, "highest_NQR_line_MHz": 0.143}, "H2": {"Vzz_1e21_V_per_m2": 2.59, "asymmetry": 0.06, "isotope": "2H", "quadrupole_coupling_size_MHz": 0.179, "highest_NQR_line_MHz": 0.137}, "H3": {"Vzz_1e21_V_per_m2": 2.85, "asymmetry": 0.08, "isotope": "2H", "quadrupole_coupling_size_MHz": 0.197, "highest_NQR_line_MHz": 0.151}, "H4": {"Vzz_1e21_V_per_m2": 3.01, "asymmetry": 0.21, "isotope": "2H", "quadrupole_coupling_size_MHz": 0.208, "highest_NQR_line_MHz": 0.167}, "H5": {"Vzz_1e21_V_per_m2": 2.76, "asymmetry": 0.02, "isotope": "2H", "quadrupole_coupling_size_MHz": 0.191, "highest_NQR_line_MHz": 0.144}, "H6": {"Vzz_1e21_V_per_m2": 2.65, "asymmetry": 0.03, "isotope": "2H", "quadrupole_coupling_size_MHz": 0.183, "highest_NQR_line_MHz": 0.139}, "H7": {"Vzz_1e21_V_per_m2": 2.76, "asymmetry": 0.02, "isotope": "2H", "quadrupole_coupling_size_MHz": 0.191, "highest_NQR_line_MHz": 0.144}, "H8": {"Vzz_1e21_V_per_m2": 2.66, "asymmetry": 0.07, "isotope": "2H", "quadrupole_coupling_size_MHz": 0.184, "highest_NQR_line_MHz": 0.141}, "H9": {"Vzz_1e21_V_per_m2": 2.72, "asymmetry": 0.02, "isotope": "2H", "quadrupole_coupling_size_MHz": 0.188, "highest_NQR_line_MHz": 0.142}, "H10": {"Vzz_1e21_V_per_m2": 2.75, "asymmetry": 0.03, "isotope": "2H", "quadrupole_coupling_size_MHz": 0.19, "highest_NQR_line_MHz": 0.144}, "H11": {"Vzz_1e21_V_per_m2": 2.77, "asymmetry": 0.02, "isotope": "2H", "quadrupole_coupling_size_MHz": 0.191, "highest_NQR_line_MHz": 0.145}, "H12": {"Vzz_1e21_V_per_m2": 2.85, "asymmetry": 0.06, "isotope": "2H", "quadrupole_coupling_size_MHz": 0.197, "highest_NQR_line_MHz": 0.151}, "H13": {"Vzz_1e21_V_per_m2": 2.8, "asymmetry": 0.03, "isotope": "2H", "quadrupole_coupling_size_MHz": 0.193, "highest_NQR_line_MHz": 0.146}, "H14": {"Vzz_1e21_V_per_m2": 2.71, "asymmetry": 0.02, "isotope": "2H", "quadrupole_coupling_size_MHz": 0.187, "highest_NQR_line_MHz": 0.142}, "H15": {"Vzz_1e21_V_per_m2": 2.74, "asymmetry": 0.03, "isotope": "2H", "quadrupole_coupling_size_MHz": 0.189, "highest_NQR_line_MHz": 0.143}, "H16": {"Vzz_1e21_V_per_m2": 2.61, "asymmetry": 0.03, "isotope": "2H", "quadrupole_coupling_size_MHz": 0.181, "highest_NQR_line_MHz": 0.137}, "H17": {"Vzz_1e21_V_per_m2": 2.75, "asymmetry": 0.03, "isotope": "2H", "quadrupole_coupling_size_MHz": 0.19, "highest_NQR_line_MHz": 0.144}, "H18": {"Vzz_1e21_V_per_m2": 2.83, "asymmetry": 0.02, "isotope": "2H", "quadrupole_coupling_size_MHz": 0.196, "highest_NQR_line_MHz": 0.148}, "H19": {"Vzz_1e21_V_per_m2": 2.86, "asymmetry": 0.03, "isotope": "2H", "quadrupole_coupling_size_MHz": 0.198, "highest_NQR_line_MHz": 0.15}, "H20": {"Vzz_1e21_V_per_m2": 2.84, "asymmetry": 0.07, "isotope": "2H", "quadrupole_coupling_size_MHz": 0.196, "highest_NQR_line_MHz": 0.151}, "H21": {"Vzz_1e21_V_per_m2": 2.74, "asymmetry": 0.02, "isotope": "2H", "quadrupole_coupling_size_MHz": 0.189, "highest_NQR_line_MHz": 0.143}, "H22": {"Vzz_1e21_V_per_m2": 2.74, "asymmetry": 0.03, "isotope": "2H", "quadrupole_coupling_size_MHz": 0.19, "highest_NQR_line_MHz": 0.143}, "H23": {"Vzz_1e21_V_per_m2": 2.7, "asymmetry": 0.03, "isotope": "2H", "quadrupole_coupling_size_MHz": 0.187, "highest_NQR_line_MHz": 0.141}, "H24": {"Vzz_1e21_V_per_m2": 2.73, "asymmetry": 0.04, "isotope": "2H", "quadrupole_coupling_size_MHz": 0.189, "highest_NQR_line_MHz": 0.143}, "H25": {"Vzz_1e21_V_per_m2": 2.81, "asymmetry": 0.05, "isotope": "2H", "quadrupole_coupling_size_MHz": 0.194, "highest_NQR_line_MHz": 0.148}, "H26": {"Vzz_1e21_V_per_m2": 2.78, "asymmetry": 0.05, "isotope": "2H", "quadrupole_coupling_size_MHz": 0.192, "highest_NQR_line_MHz": 0.146}, "H27": {"Vzz_1e21_V_per_m2": 2.81, "asymmetry": 0.07, "isotope": "2H", "quadrupole_coupling_size_MHz": 0.194, "highest_NQR_line_MHz": 0.149}, "H28": {"Vzz_1e21_V_per_m2": 2.82, "asymmetry": 0.06, "isotope": "2H", "quadrupole_coupling_size_MHz": 0.195, "highest_NQR_line_MHz": 0.149}, "H29": {"Vzz_1e21_V_per_m2": 2.87, "asymmetry": 0.05, "isotope": "2H", "quadrupole_coupling_size_MHz": 0.198, "highest_NQR_line_MHz": 0.151}, "H30": {"Vzz_1e21_V_per_m2": 2.76, "asymmetry": 0.02, "isotope": "2H", "quadrupole_coupling_size_MHz": 0.19, "highest_NQR_line_MHz": 0.144}, "H31": {"Vzz_1e21_V_per_m2": 2.56, "asymmetry": 0.05, "isotope": "2H", "quadrupole_coupling_size_MHz": 0.177, "highest_NQR_line_MHz": 0.135}, "H32": {"Vzz_1e21_V_per_m2": 2.68, "asymmetry": 0.06, "isotope": "2H", "quadrupole_coupling_size_MHz": 0.185, "highest_NQR_line_MHz": 0.142}, "H33": {"Vzz_1e21_V_per_m2": 2.8, "asymmetry": 0.03, "isotope": "2H", "quadrupole_coupling_size_MHz": 0.194, "highest_NQR_line_MHz": 0.147}, "H34": {"Vzz_1e21_V_per_m2": 2.61, "asymmetry": 0.04, "isotope": "2H", "quadrupole_coupling_size_MHz": 0.18, "highest_NQR_line_MHz": 0.137}, "H35": {"Vzz_1e21_V_per_m2": 2.83, "asymmetry": 0.03, "isotope": "2H", "quadrupole_coupling_size_MHz": 0.195, "highest_NQR_line_MHz": 0.148}, "H36": {"Vzz_1e21_V_per_m2": 2.64, "asymmetry": 0.08, "isotope": "2H", "quadrupole_coupling_size_MHz": 0.182, "highest_NQR_line_MHz": 0.14}, "H37": {"Vzz_1e21_V_per_m2": 2.9, "asymmetry": 0.07, "isotope": "2H", "quadrupole_coupling_size_MHz": 0.2, "highest_NQR_line_MHz": 0.154}, "H38": {"Vzz_1e21_V_per_m2": 2.8, "asymmetry": 0.02, "isotope": "2H", "quadrupole_coupling_size_MHz": 0.194, "highest_NQR_line_MHz": 0.147}, "H39": {"Vzz_1e21_V_per_m2": 2.75, "asymmetry": 0.03, "isotope": "2H", "quadrupole_coupling_size_MHz": 0.19, "highest_NQR_line_MHz": 0.144}, "H40": {"Vzz_1e21_V_per_m2": 2.79, "asymmetry": 0.02, "isotope": "2H", "quadrupole_coupling_size_MHz": 0.193, "highest_NQR_line_MHz": 0.146}, "H41": {"Vzz_1e21_V_per_m2": 2.65, "asymmetry": 0.07, "isotope": "2H", "quadrupole_coupling_size_MHz": 0.183, "highest_NQR_line_MHz": 0.14}, "Cu": {"Vzz_1e21_V_per_m2": 6.35, "asymmetry": 0.34, "Vzz_axis": "at 74° to its shortest bond (to N)", "isotope": "63Cu", "quadrupole_coupling_size_MHz": 33.8, "highest_NQR_line_MHz": 17.2}, "C1": {"Vzz_1e21_V_per_m2": -0.93, "asymmetry": 0.36}, "C2": {"Vzz_1e21_V_per_m2": 0.7, "asymmetry": 0.32}, "C3": {"Vzz_1e21_V_per_m2": -0.74, "asymmetry": 0.38}, "C4": {"Vzz_1e21_V_per_m2": 2.37, "asymmetry": 0.52}, "C5": {"Vzz_1e21_V_per_m2": 0.64, "asymmetry": 0.09}, "C6": {"Vzz_1e21_V_per_m2": 2.48, "asymmetry": 0.93}, "C7": {"Vzz_1e21_V_per_m2": 2.88, "asymmetry": 0.09}, "C8": {"Vzz_1e21_V_per_m2": 1.26, "asymmetry": 0.32}, "C9": {"Vzz_1e21_V_per_m2": 0.82, "asymmetry": 0.45}, "C10": {"Vzz_1e21_V_per_m2": -4.04, "asymmetry": 0.02}, "C11": {"Vzz_1e21_V_per_m2": 3.7, "asymmetry": 0.06}, "C12": {"Vzz_1e21_V_per_m2": 2.04, "asymmetry": 0.31}, "C13": {"Vzz_1e21_V_per_m2": 2.67, "asymmetry": 0.96}, "C14": {"Vzz_1e21_V_per_m2": 3.12, "asymmetry": 0.05}, "C15": {"Vzz_1e21_V_per_m2": 0.63, "asymmetry": 0.42}, "C16": {"Vzz_1e21_V_per_m2": 3.87, "asymmetry": 0.04}, "C17": {"Vzz_1e21_V_per_m2": 2.77, "asymmetry": 0.07}, "C18": {"Vzz_1e21_V_per_m2": 3.02, "asymmetry": 0.11}, "C19": {"Vzz_1e21_V_per_m2": -0.57, "asymmetry": 0.75}, "C20": {"Vzz_1e21_V_per_m2": 2.98, "asymmetry": 0.22}, "C21": {"Vzz_1e21_V_per_m2": 3.0, "asymmetry": 0.21}, "C22": {"Vzz_1e21_V_per_m2": 3.16, "asymmetry": 0.1}, "C23": {"Vzz_1e21_V_per_m2": 0.79, "asymmetry": 0.21}, "C24": {"Vzz_1e21_V_per_m2": 2.53, "asymmetry": 0.89}, "C25": {"Vzz_1e21_V_per_m2": 2.62, "asymmetry": 0.14}, "C26": {"Vzz_1e21_V_per_m2": 2.2, "asymmetry": 0.47}, "C27": {"Vzz_1e21_V_per_m2": -2.48, "asymmetry": 0.48}, "C28": {"Vzz_1e21_V_per_m2": 2.2, "asymmetry": 0.43}, "C29": {"Vzz_1e21_V_per_m2": 3.63, "asymmetry": 0.46}, "C30": {"Vzz_1e21_V_per_m2": 3.0, "asymmetry": 0.21}, "C31": {"Vzz_1e21_V_per_m2": 2.76, "asymmetry": 0.87}, "O": {"Vzz_1e21_V_per_m2": -14.9, "asymmetry": 0.23, "isotope": "17O", "quadrupole_coupling_size_MHz": 9.19, "highest_NQR_line_MHz": 2.73}, "Cl": {"Vzz_1e21_V_per_m2": 8.05, "asymmetry": 0.34, "isotope": "35Cl", "quadrupole_coupling_size_MHz": 15.9, "highest_NQR_line_MHz": 8.1}}}, "structure": {"cell": {"a": 8.33, "b": 9.485, "c": 9.746, "alpha": 103.15, "beta": 106.69, "gamma": 93.26}, "sites": [["N", "1a", 0, 0, 0], ["N", "1a", 0.0034, 0.1053, 0.7563], ["N", "1a", 0.3199, 0.2148, 0.9517], ["N", "1a", 0.4386, 0.1232, 0.6206], ["N", "1a", 0.9827, 0.6514, 0.5389], ["H", "1a", 0.0086, 0.9562, 0.4489], ["H", "1a", 0.0246, 0.2992, 0.6819], ["H", "1a", 0.0884, 0.8633, 0.1329], ["H", "1a", 0.0813, 0.6881, 0.635], ["H", "1a", 0.1201, 0.5172, 0.1389], ["H", "1a", 0.1279, 0.9075, 0.6113], ["H", "1a", 0.1556, 0.2405, 0.2162], ["H", "1a", 0.1537, 0.1664, 0.6364], ["H", "1a", 0.1793, 0.5455, 0.4162], ["H", "1a", 0.2155, 0.786, 0.3435], ["H", "1a", 0.2603, 0.2886, 0.4097], ["H", "1a", 0.2474, 0.5021, 0.8044], ["H", "1a", 0.3294, 0.3782, 0.2924], ["H", "1a", 0.3548, 0.8161, 0.1511], ["H", "1a", 0.3705, 0.6691, 0.3346], ["H", "1a", 0.389, 0.789, 0.5976], ["H", "1a", 0.3941, 0.9797, 0.292], ["H", "1a", 0.4582, 0.5307, 0.5469], ["H", "1a", 0.4966, 0.6197, 0.0202], ["H", "1a", 0.5086, 0.2121, 0.1418], ["H", "1a", 0.5139, 0.6225, 0.7374], ["H", "1a", 0.5187, 0.433, 0.6836], ["H", "1a", 0.5525, 0.8614, 0.291], ["H", "1a", 0.5755, 0.8241, 0.553], ["H", "1a", 0.5652, 0.9234, 0.0562], ["H", "1a", 0.632, 0.4707, 0.195], ["H", "1a", 0.5955, 0.2812, 0.5277], ["H", "1a", 0.6035, 0.0854, 0.8969], ["H", "1a", 0.6876, 0.1056, 0.3464], ["H", "1a", 0.7488, 0.6762, 0.6477], ["H", "1a", 0.7826, 0.1963, 0.7854], ["H", "1a", 0.8157, 0.8147, 0.184], ["H", "1a", 0.8094, 0.6409, 0.903], ["H", "1a", 0.7957, 0.0335, 0.5586], ["H", "1a", 0.8341, 0.4572, 0.8346], ["H", "1a", 0.8407, 0.9155, 0.6772], ["H", "1a", 0.9242, 0.18, 0.2638], ["H", "1a", 0.9314, 0.4028, 0.1108], ["H", "1a", 0.9777, 0.6007, 0.8301], ["H", "1a", 0.9563, 0.587, 0.2071], ["H", "1a", 0.9761, 0.2663, 0.9281], ["Cu", "1a", 0.1956, 0.0243, 0.9244], ["C", "1a", 0.0008, 0.9065, 0.538], ["C", "1a", 0.0238, 0.4925, 0.1894], ["C", "1a", 0.1023, 0.4489, 0.3342], ["C", "1a", 0.1015, 0.2185, 0.7232], ["C", "1a", 0.2178, 0.3318, 0.3123], ["C", "1a", 0.2483, 0.2949, 0.8575], ["C", "1a", 0.3092, 0.4402, 0.8806], ["C", "1a", 0.3514, 0.7838, 0.3637], ["C", "1a", 0.4168, 0.8654, 0.269], ["C", "1a", 0.4409, -0.001, 0.5817], ["C", "1a", 0.449, 0.506, 1.0017], ["C", "1a", 0.4433, 0.8434, 0.5302], ["C", "1a", 0.4553, 0.2795, 0.0686], ["C", "1a", 0.5241, 0.4237, 0.0978], ["C", "1a", 0.544, 0.5361, 0.6569], ["C", "1a", 0.6881, 0.9463, 0.0433], ["C", "1a", 0.6979, 0.3165, 0.4904], ["C", "1a", 0.7086, 0.0362, 0.9535], ["C", "1a", 0.7281, 0.5667, 0.6633], ["C", "1a", 0.7506, 0.217, 0.389], ["C", "1a", 0.7763, 0.4606, 0.545], ["C", "1a", 0.8263, 0.8847, 0.1122], ["C", "1a", 0.8454, 0.5666, 0.8169], ["C", "1a", 0.8662, 0.0629, 0.9365], ["C", "1a", 0.8834, 0.259, 0.3419], ["C", "1a", 0.8988, 0.9907, 0.6295], ["C", "1a", 0.9074, 0.5023, 0.4926], ["C", "1a", 0.9015, 0.1665, 0.8496], ["C", "1a", 0.9124, 0.7518, 0.4702], ["C", "1a", 0.9637, 0.4025, 0.3924], ["C", "1a", 0.9786, 0.913, 0.086], ["O", "1a", 0.7821, 0.722, 0.3637], ["Cl", "1a", 0.2745, 0.8048, 0.8466]], "relaxed_in": "r²SCAN+rVV10", "starting_structure": "a measured one from the Crystallography Open Database"}, "ground_state": {"method": "r²SCAN+rVV10", "program": "dft", "energy_above_hull_meV_per_atom": 144, "magnetic_order": "none"}, "notes_on_the_results": {"notes": ["By Löwdin's projections, Cu's d orbitals hold 9.74 electrons, and dxy + dx²−y² − (dxz + dyz)/2 − dz² is −0.06, with z along the axis of Vzz. These counts move charge from anions to cations, so they compare only between sites with like neighbours, and to about 0.03 electron. A positive imbalance makes Vzz more positive, but uneven p orbitals, which aren't counted, often outweigh it.", "Where the asymmetry is near 1, Vzz's sign and axis say little."]}, "run_times": {"this_property": ["r²SCAN+rVV10 single point with electric field gradients (80 atoms, 60 k-points): 54 s on 16 vCPUs (AMD EPYC).", "r²SCAN+rVV10 single point (80 atoms, 60 k-points): 2.1 min on 16 vCPUs (Intel Xeon).", "Together these used 48 vCPU-minutes."]}}